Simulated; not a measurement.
{"formula": "Mg2SnO4", "space_group": "Pbam", "property": "Seebeck coefficient against doping and temperature", "of": {"carriers": "electrons"}, "method": {"name": "Boltzmann equation at a constant relaxation time, on HSE06's bands with spin–orbit coupling, as our own script fitted them to its levels and r²SCAN's", "program": "The DFT code and BoltzTraP2 26.3.1", "known_error": "In our only tests with gaps over 1 eV in r²SCAN, on three oxides and TiCoSb, whose gaps reach 2.2 eV, it fell short of all 14 measured coefficients, typically by a third. Our checks add no k-points between the lines that a note describes, so a value can occasionally be off by several times what they show, above all where many bands cross near an edge, as in a supercell."}, "notes": ["Each mass is that of one parabolic band with as many electrons and the same conductivity or Seebeck coefficient.", "The values without an axis are for grains of all orientations side by side.", "While one sign of carrier conducts, the coefficient depends on how the relaxation time changes with energy, and not on its length. The second set of values has scattering in proportion to the density of states, which in doped crystals missed measurements by more, nearly always falling short, and sometimes had the wrong sign.", "The highest power factor is sought among the dopings of 10¹⁷ to 10²¹ per cm³ that give the coefficient the carriers' own sign, and leave the Fermi level within 0.5 eV of the gap.", "Doping only moves the Fermi level in the static crystal's bands, which is crude at 10²¹ per cm³. Phonon drag and polarons are left out, and whether the crystal can be so doped or so heated isn't calculated.", "The remaining notes are on the crystal's structure and ground state.", "The gap in r²SCAN is typically 20 to 30% too narrow, by our tests."], "caution": "The crystal's structure or ground state is in some doubt; see the notes after the results.", "structure": {"cell": {"a": 5.149, "b": 9.828, "c": 3.069}, "sites": [["Mg", "4g", 0.0191, 0.288, 0], ["Sn", "2b", 0, 0, 0.5], ["O", "4g", 0.2097, 0.0886, 0], ["O", "4h", 0.2196, 0.8243, 0.5]], "relaxed_in": "r²SCAN", "starting_structure": "a calculated one from the Alexandria database"}, "values": {"net_doping_per_cm3": [1e+18, 1e+19, 1e+20, 1e+21], "seebeck_coefficient_microvolt_per_K": {"300 K": [-351, -166, -46, null], "600 K": [-441, -248, -89, null], "900 K": [-494, -299, -125, null]}, "seebeck_coefficient_with_scattering_by_density_of_states_microvolt_per_K": {"300 K": [-305, -128, -27, null], "600 K": [-394, -203, -57, null], "900 K": [-445, -251, -85, null]}, "seebeck_coefficient_by_axis_microvolt_per_K": {"a": {"300 K": [-350, -166, -46, null], "600 K": [-440, -247, -88, null], "900 K": [-493, -298, -124, null]}, "b": {"300 K": [-350, null, -46, null], "600 K": [-440, null, -89, null], "900 K": [-494, -298, -125, null]}, "c": {"300 K": [null, -167, -47, null], "600 K": [-442, -248, -90, null], "900 K": [-495, -300, -126, null]}}, "conductivity_over_relaxation_time_1e18_per_ohm_m_s": {"300 K": [0.085, 0.84, 7.9, null], "600 K": [0.082, 0.82, 7.8, null], "900 K": [0.08, 0.8, 7.6, null]}, "conductivity_over_relaxation_time_by_axis_1e18_per_ohm_m_s": {"a": {"300 K": [0.073, 0.72, 6.7, null], "600 K": [0.071, 0.7, 6.6, null], "900 K": [0.069, 0.68, 6.5, null]}, "b": {"300 K": [0.09, null, 8.4, null], "600 K": [0.088, null, 8.2, null], "900 K": [0.085, 0.85, 8.1, null]}, "c": {"300 K": [null, 0.9, 8.5, null], "600 K": [0.088, 0.88, 8.4, null], "900 K": [0.086, 0.86, 8.3, null]}}, "fermi_level_above_the_conduction_band_bottom_eV": {"300 K": [-0.04, 0.04, 0.23, null], "600 K": [-0.13, 0.0, 0.22, null], "900 K": [-0.25, -0.06, 0.2, null]}, "conductivity_mass_in_electron_masses": {"300 K": [0.33, 0.34, 0.36, null], "600 K": [0.34, 0.34, 0.36, null], "900 K": [0.35, 0.35, 0.37, null]}, "seebeck_mass_in_electron_masses": {"300 K": [0.33, 0.33, 0.34, null], "600 K": [0.33, 0.33, 0.34, null], "900 K": [0.34, 0.34, 0.34, null]}, "highest_power_factor_over_relaxation_time_1e10_W_per_m_K2_s": {"300 K": 2.4, "600 K": 6.6, "900 K": 12}, "doping_at_that_power_factor_per_cm3": {"300 K": 2e+19, "600 K": 5e+19, "900 K": 9e+19}, "seebeck_coefficient_at_that_power_factor_microvolt_per_K": {"300 K": -135, "600 K": -134, "900 K": -135}, "gap_of_these_bands_eV": 4.7}, "ground_state": {"method": "r²SCAN", "program": "dft", "energy_above_hull_meV_per_atom": 43, "magnetic_order": "none"}, "notes_on_the_results": {"notes": ["The bands are r²SCAN's, corrected by a fit to HSE06's own levels at 42 k-points. Near the edges the fit misses a point that is left out of it by about 4 meV, on average.", "The bands have a gap of 4.70 eV, against a gap of 3.75 eV in r²SCAN with spin–orbit coupling.", "Within 0.3 eV of their bottom, the conduction bands have minima at Γ (one valley).", "The sums count the calculated bands' states within 1.2 eV of the band edges, with BoltzTraP2's limit on the Fermi function's argument (fd._FD_XMAX) set to 60. For the second set, our script finds the mean squared velocity at each energy in bins of 0.005 meV, on up to eight randomly shifted k-meshes.", "BoltzTraP2 interpolated the bands from 886 k-points that symmetry leaves distinct, and misses further points near the edges by about 1 meV. The crystal's lattice planes lie up to 9.8 Å apart, so each k-point near a band edge was put on a line of 12 across the zone, at right angles to those planes. As a check, the sums were repeated with lines of half as many, and with a Fourier series that is smoother from one line to the next, each time with other random shifts. That changes the given tables of Seebeck coefficients and conductivities by 5% or less, with a coefficient's size taken as at least 86 μV/K and at most 500. Any that it changes by over 5%, or doesn't give, is null, as is an axis's coefficient wherever its conductivity is. So is any mass or power factor that rests on one, or itself changes by over 10%, or whose best doping isn't settled.", "A Seebeck coefficient is also null where the Fermi level would lie over 0.5 eV beyond the gap, which wasn't calculated.", "The remaining notes are on the crystal's structure and ground state.", "The crystal lies 43 meV per atom above another structure of this formula, one from Alexandria in space group P4_122."]}, "run_times": {"this_property": ["r²SCAN+SOC single point with band energies, 7 runs (14 atoms, 64 k-points): from 11 s (bands at 12 k-points) to 30 s (bands at 56 k-points) on 16 vCPUs (Intel Xeon), summing to 2.2 min.", "Gaussian-process model of a hybrid's correction to the bands, 3 runs: 2 to 3 s each on 4 vCPUs (AMD EPYC), summing to 7 s.", "HSE06+SOC single point with band energies, 2 runs (14 atoms, 30 k-points, light settings): 34 s (bands at 18 k-points) and 63 s (bands at 12 k-points) on 16 vCPUs.", "r²SCAN+SOC single point with band energies, 5 runs (14 atoms, 64 k-points): from 39 s to 79 s (both of those: bands at 114 k-points) on 16 vCPUs (Intel Xeon), summing to 5.6 min.", "BoltzTraP2, band interpolation and Boltzmann transport, 3 runs (14 atoms, 14 bands): from 30 s (886 irreducible k-points) to 36 s (586 irreducible k-points) on 4 vCPUs (AMD EPYC), summing to 1.7 min.", "BoltzTraP2, band interpolation and search for valleys (14 atoms, 14 bands, 323 irreducible k-points): 5 s on 4 vCPUs (AMD EPYC).", "Together these used 2.6 vCPU-hours."]}}